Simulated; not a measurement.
{"property": "adsorption energy beyond DFT", "adsorbate": "EtSH", "adsorbate_name": "ethanethiol", "adsorbate_formula": "C2H6S", "surface": "TiN(111), with a full layer of O in the places of the next N", "series": ["Adsorption of H2S and the thiols, RSH, on TiN(111), with a full layer of O in the places of the next N, changing the group R", "Adsorption of ethyl compounds, EtX, on TiN(111), with a full layer of O in the places of the next N, changing the head group X", "Adsorption of EtSH on TiN(111), changing how the surface is ended"], "definition": "The energy of the slab with one adsorbate, less those of the relaxed clean slab and the free adsorbate, so that a negative one means binding. It has no zero-point, thermal or spin–orbit term.", "slab": "The slab was cut from the bulk crystal, with 7 atomic layers, of which 4 are Ti. The lowest 3 are held at the bulk's places. A held layer of O covers its back. Its cell has 48 Ti, 36 N and 24 O, and one adsorbate on one side, which is 1.08 per nm².", "structures": "A value beyond DFT is from single points on r²SCAN+rVV10's lattice and structures, and not at its own minimum. The structure with the adsorbate is the lowest found in which it stays whole, from poses that learned potentials proposed. Its S is bonded to 1 Ti of the surface.", "methods": {"RPA": "Exact exchange and the RPA's correlation on PBEsol's orbitals, with PAW, cutoffs of 570 eV for the orbitals and 200 eV for the response, and the DFT code's own corrections for that cutoff and for the mesh. It takes the whole slab, without spin, in a cell 26 Å high, with a shifted 2×2 mesh, and the free adsorbate in a box. The slab has Fermi–Dirac smearing of 0.1 eV.", "the functionals": "Plane-wave PAW DFT, with a dipole correction and Gaussian smearing of 0.2 eV, extrapolated to none. r²SCAN+rVV10 relaxed the slabs at a cutoff of 570 eV with a shifted 2×2 mesh, and their energies are single points with a shifted 3×3 mesh. rev-vdW-DF2 and vdW-DF2 each relaxed the lowest structure and its references again, with no search of its own (so a looser form may be lower in it) and with the slab scaled to its own lattice, at 510 eV (570 for vdW-DF2). The free adsorbate is in a box, at Γ with 0.01 eV of smearing, relaxed from a conformer that the learned potential OrbMol chose. The DFT code's cutoffs are the middle of a smooth edge, and its single points have its search for lower electronic states. The slab's runs have no spin."}, "known_errors": {"beyond DFT": "This sort of face and adsorbate is unchecked against measurements. In tests of convergence alone, a finer mesh or a higher response cutoff moved the RPA by 0.01 eV (1%) on average.", "the functionals": "This sort of face wasn't checked against measurements. On others r²SCAN+rVV10 mostly bound small adsorbates too strongly, with mean errors of 23% for atoms, radicals and CO on bare metals, 31% for other molecules there and 41% on bare conducting compounds. Against the RPA on its own structures, on Cu, Ru, Mo and TiN, r²SCAN+rVV10 bound molecules more strongly by 0.42 eV on average (44%, in 38 cases), and atoms and radicals by 0.45 eV (12%, in 17). rev-vdW-DF2 did so by 21% and 13%. In 70 random cases, two searches that were at least as thorough as this one differed by over 0.05 eV in five (by up to 1.2 eV, or about 50%), and in a sixth only one of them found a minimum with the molecule whole. So a lower structure is missed in a few per cent or more. In 25 cases, 1.3 to 2 times the area moved the energy by 0.02 eV on average (1%), and 0.19 at most. On ten metallic faces two more held layers moved CO's and O's energies by 0.06 eV on average (2%), and by 0.13 at most."}, "notes": ["The full, ordered layer is an idealised ending."], "doubts": ["Some of these results are doubtful; see the notes after them."], "adsorption_energy_eV": {"RPA": -0.32, "r²SCAN+rVV10": -0.46, "rev-vdW-DF2": -0.39, "vdW-DF2": -0.92}, "agreement": "All the methods agree on the sign.", "structure": {"about": "In Å, from the slab's nearest atom, with z along the outward normal.", "cell_ang": [[10.347, 0.0, 0.0], [-5.174, 8.961, 0.0], [0.0, 0.0, 30.0]], "adsorbate": ["C 2.89 0.00 3.06", "C 1.38 -0.01 2.86", "S 0.86 -1.66 2.28", "H 3.20 1.00 3.37", "H 3.19 -0.71 3.84", "H 3.42 -0.25 2.14", "H 0.85 0.17 3.79", "H 1.07 0.72 2.12", "H -0.47 -1.47 2.35"], "nearest_atoms_of_the_slab": ["O 0.00 0.00 0.00", "O 2.69 -1.55 0.00", "Ti 0.90 -1.56 -0.41", "O 2.62 1.44 -0.03", "O 5.21 -0.07 -0.03", "O -0.01 -3.11 0.01", "O -2.56 -1.56 -0.03", "Ti 3.49 -0.04 -1.04", "O 0.03 2.93 -0.03", "Ti 0.91 1.45 -1.04", "Ti -1.71 -0.06 -1.04"]}, "notes_on_the_results": {"doubts": ["In vdW-DF2 the adsorbate moved the slab otherwise than in r²SCAN+rVV10, by up to 1.0 Å."]}, "run_times": ["the RPA on PBEsol's orbitals, in the DFT code, 2 runs (108 to 117 atoms): 184 to 196 s each on one H200.", "the RPA on PBEsol's orbitals, for the free adsorbate, in the DFT code (9 atoms): 20 s on one H200."]}